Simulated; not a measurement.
{"formula": "C7H7NO3", "space_group": "P-1", "property": "refractive index and optical absorption", "method": {"name": "r²SCAN+rVV10 by independent particles, moved to HSE06's gap, without excitons, local fields, phonons or spin–orbit coupling", "program": "dft", "known_error": "In our tests on three crystals of molecules or rare-gas atoms the refractive index was 6 to 9% too high, partly because their relaxed cells are denser than the measured ones."}, "notes": ["Local fields, which are strong in a molecule or a molecular ion, would lower the index most along its bonds, and can halve the birefringence, though they hardly changed a carbonate's.", "The onsets rest on HSE06's gap, which is too narrow in such crystals, and leave out excitons, which lower a real edge and so take back much of that error, or reverse it. In our two tests, that gap lay 0.3 and 0.4 eV above the measured edge of absorption.", "Coordinates of k are in the reciprocal axes of the conventional cell.", "The remaining notes are on the crystal's structure and ground state.", "In a crystal of molecules, the gap in r²SCAN+rVV10 was typically 35 to 45% narrower than by G₀W₀ in our tests."], "values": {"refractive_index_at_long_wavelengths": 1.86, "electronic_permittivity": 3.47, "refractive_index_at_589_nm": 1.96, "refractive_index_at_589_nm_by_polarisation": {"at 26° from b": 1.54, "at 44° from a": 1.99, "at 38° from c": 2.28}, "birefringence_at_long_wavelengths": 0.584, "birefringence_at_589_nm": 0.746, "abbe_number": 9.7, "onset_of_direct_absorption_at_1_per_μm_eV": 3.23, "onset_above_band_gap_eV": 0.17, "onset_of_direct_absorption_at_10_per_μm_eV": 3.33, "direct_absorption_at_589_nm_per_μm": 0, "efficiency_of_an_ideal_solar_cell_0.5_μm_thick_by_direct_absorption_percent": 2.5}, "structure": {"cell": {"a": 6.127, "b": 7.178, "c": 7.694, "alpha": 111.05, "beta": 93.26, "gamma": 92.07}, "sites": [["C", "2i", 0.0645, 0.1641, 0.2921], ["C", "2i", 0.0766, 0.6753, 0.3491], ["C", "2i", 0.1273, 0.2445, 0.6195], ["C", "2i", 0.1412, 0.756, 0.6808], ["C", "2i", 0.2004, 0.1631, 0.4411], ["C", "2i", 0.2106, 0.6764, 0.5004], ["C", "2i", 0.2826, 0.7577, 0.8468], ["H", "2i", 0.1201, 0.1057, 0.1523], ["H", "2i", 0.1281, 0.6131, 0.2086], ["H", "2i", 0.1809, 0.7117, 0.9395], ["H", "2i", 0.3596, 0.1018, 0.4214], ["H", "2i", 0.3445, 0.9131, 0.9265], ["H", "2i", 0.368, 0.6117, 0.4776], ["H", "2i", 0.4362, 0.3411, 0.1048], ["O", "2i", 0.2007, 0.3183, 0.9349], ["O", "2i", 0.4463, 0.1724, 0.7503], ["O", "2i", 0.4568, 0.6322, 0.7893], ["N", "2i", 0.2675, 0.245, 0.7763]], "relaxed_in": "r²SCAN+rVV10", "starting_structure": "a measured one from the Crystallography Open Database"}, "ground_state": {"method": "r²SCAN+rVV10", "program": "dft", "energy_above_hull_meV_per_atom": 388, "magnetic_order": "none"}, "notes_on_the_results": {"notes": ["Every transition is moved up by 0.84 eV, which makes the least direct gap 3.23 eV, as in HSE06. The band gap in HSE06 is 3.06 eV, and without phonons nothing is absorbed between the two.", "The transition across r²SCAN+rVV10's least direct gap, at a point near k = (0.28, 0.05, −0.45), is weak: its Kane energy 2|p|²/m is 0.02 eV, as a mean over polarisations. The first transition at that point whose mean Kane energy is 1 eV or more lies 2.99 eV higher. But absorption is strong just above that gap, so the transition across the least direct gap doesn't describe the edge.", "Some polarisation reaches 1 per μm at 3.23 eV, and at 3.40 eV all of them do, a spread of 0.17 eV. The first polarisation lies at 48° from a and the last at 40° from b, 87° apart.", "Up to 10 eV, the mean ε₂, smoothed by 0.1 eV, has 5 peaks, of which the lowest in energy and the most prominent are 3.9 at 3.5 eV, 2.2 at 4.2 eV, 3.5 at 5.6 eV and 3.7 at 6.7 eV.", "Sunlight (AM1.5G) offers 1.5 mA/cm² above the band gap of 3.06 eV, of which a film 500 nm thick on a mirror, with no reflection at its front, absorbs 1.0 by direct transitions. With only the radiative loss of a perfect absorber with that gap, a film's efficiency would be 2.5%.", "The remaining notes are on the crystal's structure and ground state.", "Its volume ends 6% smaller than in the measured structure from which it began. The calculation leaves out thermal and zero-point expansion."]}, "run_times": {"this_property": ["HSE06 single point with band energies (36 atoms, 36 k-points, bands at 8 k-points): 21 s on 16 vCPUs (AMD EPYC).", "r²SCAN+rVV10 single point with independent-particle optics (36 atoms, 60 k-points, 139 bands, k·p interpolation between the k-points): 24 s on 16 vCPUs (AMD EPYC).", "r²SCAN+rVV10 single point with independent-particle optics (36 atoms, 60 k-points, 1 k-point for the optics, 46 empty bands): 19 s on 16 vCPUs (AMD EPYC).", "Together these used 17 vCPU-minutes."]}}